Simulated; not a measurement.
{"formula": "Pd8AuSb2", "space_group": "Cm", "property": "relaxed structure and formation energy", "method": {"name": "r²SCAN", "program": "dft", "known_error": "On alloys and other crystals with few anions or none in our tests, it missed measured formation enthalpies by 0.05 eV per atom and volumes by 1.5% on average. Its competing phases and elements may have used any of our builds. Put on one zero, their energies agreed within 0.13 meV per atom in nine of ten, but about one magnetic run in fifty ended in another state."}, "notes": ["A learned potential took the relaxation's first steps, and DFT finished it. No distortion of lower symmetry was looked for, except any that an order of spins or orbitals brings, so the crystal may be unstable against one.", "The values with spin–orbit coupling rest on a further run, with no atom moved. All the others leave it out.", "The hull is built from a list of measured and predicted phases of these elements, in the same method. Most of those were relaxed by a learned potential and then loosely by DFT, which in a few left the potential's cell as it was.", "In our tests the cohesive energies of 22 transition metals missed by 0.4 eV per atom on average, and a compound carries its elements' errors in proportion.", "The states at the Fermi level are averaged over about 0.1 eV.", "A label such as Pd1 counts that element's sites, in the structure's order.", "The formation energy is relative to fcc Pd (ferromagnetic in r²SCAN, unlike the real metal; the moments lower that metal by about 10 meV per Pd atom), fcc Au and rhombohedral Sb.", "Our list of phases has no other structure of this formula, so none was compared."], "structure": {"cell": {"a": 7.312, "b": 13.495, "c": 4.674, "beta": 126.79}, "sites": [["Pd", "2a", 0, 0, 0], ["Pd", "2a", 0.2413, 0, 0.7371], ["Pd", "4b", 0.068, 0.3659, 0.9456], ["Pd", "4b", 0.2832, 0.1721, 0.1565], ["Pd", "4b", 0.2927, 0.3111, 0.6593], ["Au", "2a", 0.5451, 0, 0.4602], ["Sb", "4b", 0.0172, 0.1566, 0.3819]], "relaxed_in": "r²SCAN", "before_relaxation": {"source": "a calculated one from the Alexandria database", "space_group": "Cm", "cell": {"a": 7.525, "b": 13.362, "c": 4.608, "beta": 125.34}, "sites": [["Pd", "2a", 0, 0, 0], ["Pd", "2a", 0.2579, 0, 0.7478], ["Pd", "4b", 0.0793, 0.3649, 0.9878], ["Pd", "4b", 0.2865, 0.1684, 0.1908], ["Pd", "4b", 0.2997, 0.3077, 0.6988], ["Au", "2a", 0.5568, 0, 0.4846], ["Sb", "4b", 0.0176, 0.1562, 0.4144]]}}, "values": {"formation_energy_eV_per_atom": -0.287, "energy_above_hull_meV_per_atom": 53, "cohesive_energy_eV_per_atom": 4.04, "band_gap_eV": 0.0, "states_at_fermi_level_per_eV_per_atom": 0.45, "unenhanced_sommerfeld_coefficient_mJ_per_K2_per_mol_of_atoms": 1.05, "density_g_per_cm3": 11.61, "volume_Å3_per_atom": 16.79, "magnetic_order": "none", "formation_energy_with_spin_orbit_eV_per_atom": -0.281, "band_gap_with_spin_orbit_eV": 0.0, "states_at_fermi_level_with_spin_orbit_per_eV_per_atom": 0.45, "dimensions_of_bonding": 3, "is_polar": true, "nearest_neighbours_Å": {"Pd–Sb": 2.58, "Pd–Pd": 2.67, "Pd–Au": 2.71}, "neighbours": {"Pd1": "6 Pd at 2.69 to 2.91 Å, 2 Au at 2.72 and 3.20 Å and 2 Sb at 2.72 Å", "Pd2": "2 Sb at 2.58 Å, 6 Pd at 2.67 to 2.93 Å and 2 Au at 2.71 and 3.17 Å", "Pd3": "1 Sb at 2.65 Å, 7 Pd at 2.67 to 3.00 Å and 2 Au at 2.83 and 3.09 Å", "Pd4": "3 Sb (1 at 2.69, 1 at 2.72 and 1 at 2.92 Å), 1 Au at 2.80 Å and 9 Pd at 2.83 to 3.02 Å", "Pd5": "3 Sb (1 at 2.64, 1 at 2.67 and 1 at 2.77 Å), 8 Pd at 2.77 to 3.02 Å and 1 Au at 2.94 Å [distorted anticuboctahedron]", "Au": "12 Pd at 2.71 to 3.20 Å", "Sb": "9 Pd at 2.58 to 2.92 Å"}, "lowest_mixture_of_other_formulas": [{"formula": "Pd5Au2Sb", "space_group": "I4/mmm", "share_of_atoms": 0.364, "formation_energy_eV_per_atom": -0.273, "structure_is_from": "Alexandria"}, {"formula": "Pd20Sb7", "space_group": "R-3", "share_of_atoms": 0.327, "formation_energy_eV_per_atom": -0.439, "structure_is_from": "the Materials Project"}, {"formula": "Pd5Sb", "space_group": "C2/m", "share_of_atoms": 0.309, "formation_energy_eV_per_atom": -0.315, "structure_is_by_analogy": true}], "energy_above_that_mixture_meV_per_atom": 53}, "notes_on_the_results": {"notes": ["No lower state came from starting with parallel spins."]}, "run_times": {"relaxation_and_ground_state": ["The learned potential PET-MAD, first guess at the structure, which DFT may not use (11 atoms): 17 s on 4 vCPUs (AMD EPYC).", "r²SCAN single point, 2 runs (11 atoms): 32 s (54 k-points, spin-polarised) and 38 s (192 k-points, light settings) on 4 vCPUs (Intel Xeon).", "r²SCAN single point, 3 runs (11 atoms): from 23 s (192 k-points, spin-polarised, light settings) to 42 s (540 k-points) on 16 vCPUs (Intel Xeon), summing to 99 s.", "r²SCAN relaxation (11 atoms, 225 k-points, 8 steps): 57 s on 16 vCPUs (Intel Xeon).", "r²SCAN single point with band energies (11 atoms, 240 k-points, bands at 346 k-points): 67 s on 16 vCPUs (Intel Xeon).", "r²SCAN single point with density of states (11 atoms, 128 k-points, 1,024-point k-mesh for the density of states): 38 s on 16 vCPUs (Intel Xeon).", "r²SCAN+SOC single point with density of states (11 atoms, 128 k-points, 1,024-point k-mesh for the density of states): 2.5 min on 16 vCPUs (Intel Xeon).", "Together these used 1.9 vCPU-hours."]}}